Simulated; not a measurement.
{"formula": "Ca2IrBiN", "space_group": "P4/mmm", "property": "relaxed structure and formation energy", "method": {"name": "r²SCAN", "program": "dft", "known_error": "On compounds other than oxides and halides in our tests, it missed measured formation enthalpies by 0.06 eV per atom and volumes by 1.6% on average. Its competing phases and elements may have used any of our builds. Put on one zero, their energies agreed within 0.13 meV per atom in nine of ten, but about one magnetic run in fifty ended in another state."}, "notes": ["A learned potential took the relaxation's first steps, and DFT finished it. No distortion of lower symmetry was looked for, except any that an order of spins or orbitals brings, so the crystal may be unstable against one.", "The values with spin–orbit coupling rest on a further run, with no atom moved. All the others leave it out.", "The hull is built from a list of measured and predicted phases of these elements, in the same method. Most of those were relaxed by a learned potential and then loosely by DFT, which in a few left the potential's cell as it was.", "In our tests the cohesive energies of 22 transition metals missed by 0.4 eV per atom on average, and a compound carries its elements' errors in proportion.", "Without spin–orbit coupling, which lowers free atoms of Tl, Pb, Bi and Po, the cohesive energy is too high.", "The states at the Fermi level are averaged over about 0.1 eV.", "The formation energy is relative to fcc Ca, fcc Ir, rhombohedral Bi and N₂ molecules.", "Our list of phases has no other structure of this formula, so none was compared."], "values": {"formation_energy_eV_per_atom": -0.747, "energy_above_hull_meV_per_atom": 97, "cohesive_energy_eV_per_atom": 4.42, "band_gap_eV": 0.0, "states_at_fermi_level_per_eV_per_atom": 0.46, "unenhanced_sommerfeld_coefficient_mJ_per_K2_per_mol_of_atoms": 1.08, "density_g_per_cm3": 7.52, "volume_Å3_per_atom": 21.87, "magnetic_order": "none", "formation_energy_with_spin_orbit_eV_per_atom": -0.743, "band_gap_with_spin_orbit_eV": 0.0, "states_at_fermi_level_with_spin_orbit_per_eV_per_atom": 0.47, "dimensions_of_bonding": 3, "is_polar": false, "nearest_neighbours_Å": {"Ir–N": 1.86, "Ca–N": 2.71, "Ca–Bi": 3.29}, "neighbours": {"Ca": "2 N at 2.71 Å (180° apart), 4 Ir at 3.29 Å and 4 Bi at 3.29 Å", "Ir": "2 N at 1.86 Å (180° apart) and 8 Ca at 3.29 Å", "Bi": "8 Ca at 3.29 Å", "N": "2 Ir at 1.86 Å (180° apart) and 4 Ca at 2.71 Å [NIr₂Ca₄ octahedron, uneven bonds]"}, "shortest_distances_of_other_pairs_Å": {"Ca–Ca": 3.71, "Ir–Ir": 3.71, "Bi–Bi": 3.71, "Ir–Bi": 3.84}, "lowest_mixture_of_other_formulas": [{"formula": "Ca3BiN", "space_group": "Pm-3m", "share_of_atoms": 0.5, "formation_energy_eV_per_atom": -1.217, "structure_is_from": "the Materials Project"}, {"formula": "CaIrN", "space_group": "P4_2/mmc", "share_of_atoms": 0.3, "formation_energy_eV_per_atom": -0.755, "structure_is_from": "OQMD"}, {"formula": "IrBi2", "space_group": "P2_1/c", "share_of_atoms": 0.15, "formation_energy_eV_per_atom": -0.058, "structure_is_from": "the Materials Project"}, {"formula": "Ir", "share_of_atoms": 0.05}], "energy_above_that_mixture_meV_per_atom": 97}, "structure": {"cell": {"a": 5.427, "c": 3.713}, "sites": [["Ca", "2e", 0, 0.5, 0.5], ["Ir", "1a", 0, 0, 0], ["Bi", "1c", 0.5, 0.5, 0], ["N", "1b", 0, 0, 0.5]], "relaxed_in": "r²SCAN", "before_relaxation": {"source": "a calculated one from the Alexandria database", "space_group": "P4/mmm", "cell": {"a": 5.367, "c": 3.788}, "sites": [["Ca", "2e", 0, 0.5, 0.5], ["Ir", "1a", 0, 0, 0], ["Bi", "1c", 0.5, 0.5, 0], ["N", "1b", 0, 0, 0.5]]}}, "notes_on_the_results": {"notes": ["No lower state came from starting with parallel or opposed spins. The first, coarse run had moments, which died in the relaxation."]}, "run_times": {"relaxation_and_ground_state": ["The learned potential PET-MAD, first guess at the structure, which DFT may not use (5 atoms): 9 s on 4 vCPUs (AMD EPYC).", "r²SCAN single point, 11 runs: from 5 s (5 atoms, 300 k-points, spin-polarised, light settings) to 15 s (10 atoms, 160 k-points, spin-polarised, light settings) on 4 vCPUs (AMD EPYC), summing to 1.7 min.", "r²SCAN relaxation, 3 runs (5 atoms): from 14 s (800 k-points, 7 steps) to 22 s (350 k-points, spin-polarised, 5 steps) on 4 vCPUs (AMD EPYC), summing to 56 s.", "r²SCAN single point with band energies (5 atoms, 400 k-points, bands at 184 k-points): 12 s on 4 vCPUs (AMD EPYC).", "r²SCAN single point with density of states (5 atoms, 250 k-points, 2,000-point k-mesh for the density of states): 21 s on 4 vCPUs (AMD EPYC).", "r²SCAN+SOC single point with density of states (5 atoms, 250 k-points, 2,000-point k-mesh for the density of states): 16 s on 16 vCPUs (AMD EPYC).", "Together these used 18 vCPU-minutes."]}}